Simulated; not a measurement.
{"material": "Hf₅Ga₃ on Ga₂AsP(001)", "family": "metallic compounds on III–V and II–VI semiconductors", "design": {"semiconductor": "Ga2AsP", "face": "(001)", "contact": "Hf5Ga3"}, "name": "Hf₅Ga₃ on Ga₂AsP(001)", "semiconductor": "Ga2AsP", "semiconductor_face": "(001)", "contact": "Hf5Ga3", "contact_structure": "relaxed from COD 1523286", "contact_space_group": "P6_3/mcm", "spin": "none, so any magnetic order is left out", "terminating_element": null, "segregated_element": null, "method": "Periodic cells of alternating semiconductor and contact, each with two interfaces and its own orientation of the contact, which takes the strain. The learned potential PET-MAD chose each cell's endings and arrangement. Our DFT code then relaxed all but the semiconductor's middle in r²SCAN (PAW, 480 eV). A barrier joins r²SCAN's Fermi level to the bulk's HSE06 band edges through the electrostatic potential in that middle, with spin–orbit coupling in the valence edge. It and the interface energy are means of the cell's two interfaces. The interface energy is against the bulk semiconductor and the strained contact, whose strain energy is the learned potential's, at the chemical potentials given, which are in the middle of any range that is left free, and against the pure element for any added atoms. That with no reservoir has each cell at the potentials that favour it least, of those that the two crystals allow with the difference between the two mixed elements held as given. A relaxation has settled once its forces are under 0.12 eV/Å and the next step promises under 0.03 eV, or once they are under 0.35 eV/Å and two steps have gained under 0.03 eV.", "check_against_measurements": {"summary": "This method failed its comparison with measurements on such contacts. Against 47 published barriers of cleanly laid contacts on III–V crystals, nearly all pure metals and two on an antimony-covered face, it was 0.30 eV off (root mean square), and 0.19 eV too low on average. The difference between two contacts on one crystal was 0.22 eV off, which is worse than the 0.17 eV of predicting none, though the difference between two semiconductors under one metal did beat that. These compounds, the ordered alloys and interface energies are unchecked. So these values are this method's, and aren't known to be a real contact's.", "properties": {}}, "notes": ["arsenic's chemical potential is against its layers as r²SCAN relaxed them, which lie much further apart than in grey arsenic", "every interface is clean and at 0 K; the search lets the outer 3 to 4 Å of each crystal mix, which for a reactive metal can take up most or all of the contact, as that may be only 11 Å thick", "the search is short and can miss the lowest arrangement, and the barriers have no image lowering or band bending", "the k-mesh is shifted to leave out the zone's centre, so states at a band's very edge aren't sampled; a negative barrier means that the Fermi level lies in the band, and its size is rough", "VASP supplied the band edges' small steps from the k-mesh to the true extrema, and the spin–orbit shift", "the two mixed elements' chemical potentials differ as the energies of formation of GaAs and GaP do, or as nearly as the contact allows", "Ga₂AsP is an ordered crystal, which stands for the alloy with equal parts"], "caution": "Some of these results are doubtful; see the notes after them.", "electron_barrier_eV": 0.99, "hole_barrier_eV": 0.81, "hse06_band_gap_eV": 1.81, "interface_energy_J_per_m2": -0.04, "interface_energy_with_no_reservoir_J_per_m2": 0.35, "values_are": "means over the cells", "cells_without_a_result": 0, "barrier_standard_error_eV": 0.1, "barrier_standard_error_is": "from the difference between a cell's two interfaces", "chemical_potentials_against_the_elements_eV": {"Ga": -0.44, "As": -0.44, "P": -0.59, "Hf": -0.55}, "cells": [{"contact_face": "(10-10)", "contact_strains_percent": [3.8, -1.2], "area_angstrom2": 92.7, "formula": "As30Ga76Hf44P31", "electron_barrier_eV": 0.97, "hole_barrier_eV": 0.84, "interface_energy_J_per_m2": -0.19, "rough_electron_barriers_at_the_semiconductors_upper_and_lower_faces_from_the_field_in_its_middle_eV": [1.09, 0.85], "k_mesh": [4, 2, 1], "largest_force_eV_per_angstrom": 0.062, "relaxation_settled": true, "thickest_mixed_layer_angstrom": 0.6, "contact_atoms": 66, "contact_atoms_over_3.6_angstrom_from_the_semiconductors": 38, "structure_from_the_learned_potential": {"lattice_angstrom": [[0.0, 7.861, 0.0], [-11.791, 0.0, 0.0], [2.444, -0.167, 40.226]], "species": ["Ga", "Ga", "Ga", "Ga", "Hf", "Hf", "Hf", "Hf", "Hf", "Hf", "Hf", "Hf", "P", "P", "P", "Hf", "P", "Ga", "Hf", "Hf", "Hf", "P", "P", "Ga", "Ga", "Ga", "Ga", "Ga", "Ga", "As", "As", "As", "As", "As", "As", "Ga", "Ga", "Ga", "Ga", "Ga", "Ga", "P", "P", "P", "P", "P", "P", "Ga", "Ga", "Ga", "Ga", "Ga", "Ga", "As", "As", "As", "As", "As", "As", "Ga", "Ga", "Ga", "Ga", "Ga", "Ga", "P", "P", "P", "P", "P", "P", "Ga", "Ga", "Ga", "Ga", "Ga", "Ga", "As", "As", "As", "As", "As", "As", "Ga", "Ga", "Ga", "Ga", "Ga", "Ga", "P", "P", "P", "P", "P", "P", "Ga", "Ga", "Ga", "Ga", "Ga", "Ga", "As", "As", "As", "As", "As", "As", "Ga", "Ga", "Ga", "Ga", "Ga", "Ga", "P", "P", "P", "P", "P", "P", "Ga", "Ga", "Ga", "Ga", "Ga", "Ga", "As", "As", "As", "P", "As", "Hf", "Hf", "Hf", "Hf", "As", "Ga", "As", "Hf", "Hf", "Hf", "Hf", "Hf", "Hf", "Hf", "Hf", "Ga", "Ga", "Ga", "Ga", "Ga", "Ga", "Ga", "Ga", "Hf", "Hf", "Hf", "Hf", "Hf", "Hf", "Hf", "Hf", "Ga", "Ga", "Hf", "Hf", "Ga", "Ga", "Hf", "Hf", "Hf", "Hf", "Hf", "Hf", "Hf", "Hf", "Hf", "Hf", "Ga", "Ga", "Ga", "Ga"], "cartesian_positions_angstrom": [[-6.219, 6.049, -15.78], [-9.19, 1.38, -15.649], [-0.354, 6.19, -15.607], [-3.244, 1.379, -15.646], [-4.804, 3.674, -15.412], [-1.891, 3.901, -15.268], [-7.74, 3.728, -15.301], [-10.7, 3.739, -15.084], [-6.104, 0.672, -14.698], [-9.316, 6.668, -14.683], [-0.363, 0.909, -14.476], [-3.319, 6.761, -14.472], [-6.143, 2.741, -13.356], [-3.593, 4.598, -13.242], [-0.848, 3.13, -13.114], [-6.156, 5.338, -13.073], [-7.582, 7.356, -12.978], [-9.119, 4.606, -12.91], [-3.346, 2.021, -12.908], [-0.226, 5.792, -12.831], [-8.58, 1.768, -12.787], [-10.494, 0.041, -12.657], [-1.933, 7.749, -12.495], [-4.566, 7.548, -11.591], [-10.78, 3.18, -11.665], [-7.43, 4.13, -10.939], [-4.632, 4.118, -10.954], [-0.131, 7.748, -10.752], [-6.963, 7.722, -10.756], [-3.949, 1.898, -10.056], [-0.026, 5.515, -9.86], [-7.909, 1.977, -9.849], [-3.911, 6.029, -9.691], [-0.0, 2.022, -9.716], [-7.883, 5.935, -9.445], [-5.862, 1.97, -8.418], [-2.062, 2.012, -8.38], [-1.938, 5.864, -8.325], [-9.951, 5.869, -8.275], [-9.842, 1.927, -8.272], [-5.831, 5.916, -8.171], [-9.847, 7.837, -6.945], [-9.832, 3.902, -6.948], [-5.88, 7.924, -6.952], [-5.871, 3.889, -6.964], [-1.957, 7.878, -7.015], [-1.987, 3.925, -6.964], [-7.861, 7.862, -5.61], [-7.861, 3.931, -5.61], [-3.93, 7.862, -5.61], [-3.93, 3.931, -5.61], [0.0, 0.0, -5.61], [0.0, 3.931, -5.61], [-7.861, 1.965, -4.171], [-7.861, 5.896, -4.171], [-3.93, 1.965, -4.171], [-3.93, 5.896, -4.171], [-11.791, 1.965, -4.171], [-11.791, 5.896, -4.171], [-9.826, 1.965, -2.731], [-9.826, 5.896, -2.731], [-5.896, 1.965, -2.731], [-5.896, 5.896, -2.731], [-1.965, 1.965, -2.731], [-1.965, 5.896, -2.731], [-9.826, 7.862, -1.39], [-9.826, 3.931, -1.39], [-5.896, 7.862, -1.39], [-5.896, 3.931, -1.39], [-1.965, 7.862, -1.39], [-1.965, 3.931, -1.39], [-7.861, 7.862, -0.048], [-7.861, 3.931, -0.048], [-3.93, 7.862, -0.048], [-3.93, 3.931, -0.048], [0.0, 0.0, -0.048], [0.0, 3.931, -0.048], [-7.861, 1.965, 1.39], [-7.861, 5.896, 1.39], [-3.93, 1.965, 1.39], [-3.93, 5.896, 1.39], [-11.791, 1.965, 1.39], [-11.791, 5.896, 1.39], [-9.826, 1.965, 2.83], [-9.826, 5.896, 2.83], [-5.896, 1.965, 2.83], [-5.896, 5.896, 2.83], [-1.965, 1.965, 2.83], [-1.965, 5.896, 2.83], [-9.826, 7.862, 4.172], [-9.826, 3.931, 4.172], [-5.896, 7.862, 4.172], [-5.896, 3.931, 4.172], [-1.965, 7.862, 4.172], [-1.965, 3.931, 4.172], [-7.861, 7.862, 5.513], [-7.861, 3.931, 5.513], [-3.93, 7.862, 5.513], [-3.93, 3.931, 5.513], [0.0, 0.0, 5.513], [0.0, 3.931, 5.513], [-7.841, 1.988, 6.957], [-7.92, 5.879, 6.969], [-3.928, 1.958, 6.905], [-3.924, 5.884, 6.958], [-11.807, 1.985, 6.958], [-11.748, 5.89, 6.973], [-5.945, 5.826, 8.336], [-5.834, 1.914, 8.362], [-2.021, 1.922, 8.366], [-1.916, 5.867, 8.373], [-9.824, 2.101, 8.359], [-9.835, 5.92, 8.513], [-9.831, 0.168, 9.699], [-5.885, 7.775, 9.671], [-1.953, 3.874, 9.706], [-1.986, 7.823, 9.734], [-5.853, 3.868, 9.734], [-9.841, 3.96, 9.984], [-7.813, 0.636, 10.844], [-0.028, 0.698, 10.876], [-3.954, 7.105, 10.97], [-3.871, 4.32, 10.988], [-7.735, 3.338, 11.073], [-0.154, 3.401, 11.206], [-11.185, 7.265, 12.999], [-8.429, 7.384, 13.021], [-5.333, 7.79, 13.121], [-2.215, 7.54, 13.266], [-3.442, 2.917, 13.413], [-3.823, 5.659, 13.473], [-7.128, 1.757, 13.471], [-0.758, 1.686, 13.501], [-9.679, 5.209, 13.543], [-6.779, 4.407, 13.496], [-0.919, 4.454, 13.518], [-9.83, 2.637, 13.692], [-6.787, 6.527, 15.107], [-3.747, 0.744, 15.128], [-9.772, 0.559, 15.215], [-0.848, 6.536, 15.246], [-5.26, 3.568, 15.646], [-2.31, 3.68, 15.782], [-8.232, 3.571, 15.839], [-11.196, 3.589, 15.858], [-6.77, 1.212, 16.193], [-9.7, 5.915, 16.228], [-3.86, 6.004, 16.215], [-0.871, 1.234, 16.259], [-6.682, 5.135, 17.613], [-0.854, 5.146, 17.704], [-9.698, 2.009, 17.691], [-3.798, 2.077, 17.615], [-8.224, 7.486, 18.06], [-2.345, 7.516, 18.077], [-11.176, 7.503, 18.09], [-5.29, 7.574, 18.067], [-9.686, 4.525, 18.755], [-3.811, 4.564, 18.704], [-6.743, 2.63, 18.71], [-0.857, 2.646, 18.758], [-9.695, 6.722, 20.4], [-3.822, 6.723, 20.379], [-6.764, 5.467, 20.368], [-0.862, 5.495, 20.398], [-6.773, 0.451, 20.386], [-0.853, 0.461, 20.392], [-9.706, 1.704, 20.443], [-3.825, 1.692, 20.329], [-6.809, 2.622, 22.061], [-0.861, 2.644, 22.053], [-9.716, 4.568, 22.099], [-3.837, 4.5, 21.976], [-11.178, 7.499, 22.717], [-5.31, 7.459, 22.695], [-8.254, 7.576, 22.728], [-2.337, 7.559, 22.687], [-6.852, 5.113, 23.1], [-0.919, 5.188, 23.11], [-9.746, 2.073, 23.18], [-3.898, 1.985, 23.046]]}, "structure_relaxed_in_r2scan": {"lattice_angstrom": [[0.0, 7.861, 0.0], [-11.791, 0.0, 0.0], [2.462, -0.178, 40.289]], "species": ["Ga", "Ga", "Ga", "Ga", "Hf", "Hf", "Hf", "Hf", "Hf", "Hf", "Hf", "Hf", "P", "P", "P", "Hf", "P", "Ga", "Hf", "Hf", "Hf", "P", "P", "Ga", "Ga", "Ga", "Ga", "Ga", "Ga", "As", "As", "As", "As", "As", "As", "Ga", "Ga", "Ga", "Ga", "Ga", "Ga", "P", "P", "P", "P", "P", "P", "Ga", "Ga", "Ga", "Ga", "Ga", "Ga", "As", "As", "As", "As", "As", "As", "Ga", "Ga", "Ga", "Ga", "Ga", "Ga", "P", "P", "P", "P", "P", "P", "Ga", "Ga", "Ga", "Ga", "Ga", "Ga", "As", "As", "As", "As", "As", "As", "Ga", "Ga", "Ga", "Ga", "Ga", "Ga", "P", "P", "P", "P", "P", "P", "Ga", "Ga", "Ga", "Ga", "Ga", "Ga", "As", "As", "As", "As", "As", "As", "Ga", "Ga", "Ga", "Ga", "Ga", "Ga", "P", "P", "P", "P", "P", "P", "Ga", "Ga", "Ga", "Ga", "Ga", "Ga", "As", "As", "As", "P", "As", "Hf", "Hf", "Hf", "Hf", "As", "Ga", "As", "Hf", "Hf", "Hf", "Hf", "Hf", "Hf", "Hf", "Hf", "Ga", "Ga", "Ga", "Ga", "Ga", "Ga", "Ga", "Ga", "Hf", "Hf", "Hf", "Hf", "Hf", "Hf", "Hf", "Hf", "Ga", "Ga", "Hf", "Hf", "Ga", "Ga", "Hf", "Hf", "Hf", "Hf", "Hf", "Hf", "Hf", "Hf", "Hf", "Hf", "Ga", "Ga", "Ga", "Ga"], "cartesian_positions_angstrom": [[-6.257, 6.072, -15.81], [-9.241, 1.356, -15.692], [-0.351, 6.22, -15.712], [-3.23, 1.373, -15.722], [-4.79, 3.69, -15.504], [-1.919, 3.936, -15.373], [-7.772, 3.709, -15.388], [-10.723, 3.758, -15.342], [-6.106, 0.674, -14.746], [-9.298, 6.65, -14.725], [-0.44, 0.91, -14.606], [-3.37, 6.75, -14.553], [-6.161, 2.771, -13.49], [-3.541, 4.599, -13.292], [-0.618, 3.133, -13.31], [-6.194, 5.308, -13.101], [-7.589, 7.396, -13.014], [-9.202, 4.534, -13.026], [-3.355, 2.02, -13.014], [-0.224, 5.812, -13.011], [-8.609, 1.798, -12.871], [-10.553, 0.107, -12.781], [-1.937, 7.772, -12.574], [-4.634, 7.63, -11.59], [-10.978, 3.551, -11.409], [-7.429, 4.117, -10.976], [-4.628, 4.13, -11.006], [-0.151, 7.749, -10.871], [-7.038, 7.714, -10.795], [-3.957, 1.934, -10.048], [-0.012, 5.588, -9.8], [-7.888, 1.977, -9.839], [-3.9, 6.04, -9.735], [0.008, 1.959, -9.703], [-7.887, 5.916, -9.452], [-5.852, 1.977, -8.397], [-2.056, 2.005, -8.378], [-1.964, 5.866, -8.311], [-9.929, 5.873, -8.237], [-9.827, 1.914, -8.27], [-5.812, 5.922, -8.194], [-9.841, 7.84, -6.927], [-9.832, 3.892, -6.94], [-5.881, 7.918, -6.944], [-5.867, 3.905, -6.958], [-1.961, 7.877, -7.0], [-1.985, 3.92, -6.959], [-7.861, 7.862, -5.61], [-7.861, 3.931, -5.61], [-3.93, 7.862, -5.61], [-3.93, 3.931, -5.61], [0.0, 0.0, -5.61], [0.0, 3.931, -5.61], [-7.861, 1.965, -4.171], [-7.861, 5.896, -4.171], [-3.93, 1.965, -4.171], [-3.93, 5.896, -4.171], [-11.791, 1.965, -4.171], [-11.791, 5.896, -4.171], [-9.826, 1.965, -2.731], [-9.826, 5.896, -2.731], [-5.896, 1.965, -2.731], [-5.896, 5.896, -2.731], [-1.965, 1.965, -2.731], [-1.965, 5.896, -2.731], [-9.826, 7.862, -1.39], [-9.826, 3.931, -1.39], [-5.896, 7.862, -1.39], [-5.896, 3.931, -1.39], [-1.965, 7.862, -1.39], [-1.965, 3.931, -1.39], [-7.861, 7.862, -0.048], [-7.861, 3.931, -0.048], [-3.93, 7.862, -0.048], [-3.93, 3.931, -0.048], [0.0, 0.0, -0.048], [0.0, 3.931, -0.048], [-7.861, 1.965, 1.39], [-7.861, 5.896, 1.39], [-3.93, 1.965, 1.39], [-3.93, 5.896, 1.39], [-11.791, 1.965, 1.39], [-11.791, 5.896, 1.39], [-9.826, 1.965, 2.83], [-9.826, 5.896, 2.83], [-5.896, 1.965, 2.83], [-5.896, 5.896, 2.83], [-1.965, 1.965, 2.83], [-1.965, 5.896, 2.83], [-9.826, 7.862, 4.172], [-9.826, 3.931, 4.172], [-5.896, 7.862, 4.172], [-5.896, 3.931, 4.172], [-1.965, 7.862, 4.172], [-1.965, 3.931, 4.172], [-7.861, 7.862, 5.513], [-7.861, 3.931, 5.513], [-3.93, 7.862, 5.513], [-3.93, 3.931, 5.513], [0.0, 0.0, 5.513], [0.0, 3.931, 5.513], [-7.83, 1.983, 6.952], [-7.922, 5.882, 6.97], [-3.929, 1.963, 6.902], [-3.924, 5.886, 6.964], [-11.822, 1.981, 6.949], [-11.739, 5.89, 6.971], [-5.945, 5.839, 8.357], [-5.829, 1.934, 8.38], [-2.028, 1.937, 8.379], [-1.912, 5.87, 8.381], [-9.827, 2.098, 8.338], [-9.831, 5.917, 8.536], [-9.829, 0.176, 9.691], [-5.863, 7.796, 9.68], [-1.958, 3.887, 9.718], [-1.977, 7.832, 9.728], [-5.866, 3.884, 9.748], [-9.853, 3.934, 9.956], [-7.806, 0.65, 10.84], [-0.025, 0.727, 10.888], [-3.923, 7.125, 10.997], [-3.887, 4.324, 11.017], [-7.767, 3.304, 11.071], [-0.14, 3.407, 11.212], [-11.132, 7.305, 12.992], [-8.402, 7.362, 12.992], [-5.367, 7.752, 13.125], [-2.229, 7.563, 13.239], [-3.594, 2.92, 13.519], [-3.821, 5.655, 13.484], [-7.111, 1.761, 13.488], [-0.748, 1.675, 13.536], [-9.708, 5.213, 13.553], [-6.814, 4.4, 13.608], [-0.856, 4.416, 13.545], [-9.788, 2.64, 13.72], [-6.789, 6.532, 15.148], [-3.765, 0.725, 15.134], [-9.743, 0.553, 15.228], [-0.827, 6.536, 15.208], [-5.265, 3.579, 15.741], [-2.313, 3.67, 15.806], [-8.225, 3.55, 15.895], [-11.198, 3.583, 15.886], [-6.742, 1.203, 16.192], [-9.686, 5.916, 16.223], [-3.868, 6.018, 16.218], [-0.883, 1.214, 16.254], [-6.692, 5.149, 17.671], [-0.878, 5.136, 17.705], [-9.72, 2.007, 17.712], [-3.772, 2.067, 17.655], [-8.223, 7.507, 18.074], [-2.345, 7.499, 18.08], [-11.169, 7.472, 18.082], [-5.287, 7.59, 18.085], [-9.686, 4.526, 18.747], [-3.824, 4.564, 18.703], [-6.736, 2.64, 18.717], [-0.859, 2.633, 18.736], [-9.681, 6.699, 20.386], [-3.818, 6.701, 20.384], [-6.756, 5.496, 20.378], [-0.863, 5.509, 20.378], [-6.775, 0.483, 20.388], [-0.847, 0.483, 20.378], [-9.708, 1.678, 20.415], [-3.815, 1.676, 20.339], [-6.813, 2.618, 22.079], [-0.862, 2.635, 22.054], [-9.688, 4.565, 22.082], [-3.849, 4.529, 22.022], [-11.184, 7.447, 22.684], [-5.294, 7.485, 22.686], [-8.246, 7.574, 22.694], [-2.327, 7.583, 22.675], [-6.788, 5.129, 23.071], [-0.945, 5.184, 23.064], [-9.791, 2.047, 23.12], [-3.886, 2.008, 23.026]]}}, {"contact_face": "(10-10)", "contact_strains_percent": [4.8, -2.1], "area_angstrom2": 92.7, "formula": "As30Ga78Hf45P30", "electron_barrier_eV": 1.02, "hole_barrier_eV": 0.79, "interface_energy_J_per_m2": 0.11, "rough_electron_barriers_at_the_semiconductors_upper_and_lower_faces_from_the_field_in_its_middle_eV": [0.85, 1.19], "k_mesh": [6, 2, 1], "largest_force_eV_per_angstrom": 0.058, "relaxation_settled": true, "thickest_mixed_layer_angstrom": 2.2, "contact_atoms": 69, "contact_atoms_over_3.6_angstrom_from_the_semiconductors": 40, "structure_from_the_learned_potential": {"lattice_angstrom": [[3.93, 3.931, 0.0], [-11.791, 11.792, 0.0], [1.016, -1.848, 40.534]], "species": ["Ga", "Ga", "Ga", "Ga", "Hf", "Hf", "Hf", "Hf", "Hf", "Hf", "Hf", "Hf", "P", "P", "Hf", "Hf", "Hf", "Hf", "Ga", "Ga", "P", "P", "P", "P", "Ga", "Ga", "Ga", "Ga", "Ga", "Ga", "As", "As", "As", "As", "As", "As", "Ga", "Ga", "Ga", "Ga", "Ga", "Ga", "P", "P", "P", "P", "P", "P", "Ga", "Ga", "Ga", "Ga", "Ga", "Ga", "As", "As", "As", "As", "As", "As", "Ga", "Ga", "Ga", "Ga", "Ga", "Ga", "P", "P", "P", "P", "P", "P", "Ga", "Ga", "Ga", "Ga", "Ga", "Ga", "As", "As", "As", "As", "As", "As", "Ga", "Ga", "Ga", "Ga", "Ga", "Ga", "P", "P", "P", "P", "P", "P", "Ga", "Ga", "Ga", "Ga", "Ga", "Ga", "As", "As", "As", "As", "As", "As", "Ga", "Ga", "Ga", "Ga", "Ga", "Ga", "P", "P", "P", "P", "P", "P", "Ga", "Ga", "Ga", "Ga", "Ga", "Ga", "Hf", "As", "As", "As", "As", "Ga", "Hf", "Hf", "As", "Hf", "Hf", "Ga", "As", "Hf", "Hf", "Hf", "Hf", "Hf", "Hf", "Hf", "Hf", "Ga", "Ga", "Ga", "Ga", "Ga", "Ga", "Ga", "Ga", "Hf", "Hf", "Hf", "Hf", "Hf", "Hf", "Hf", "Hf", "Ga", "Ga", "Ga", "Ga", "Hf", "Hf", "Hf", "Hf", "Hf", "Hf", "Hf", "Hf", "Hf", "Hf", "Hf", "Hf", "Ga", "Ga", "Ga", "Ga"], "cartesian_positions_angstrom": [[-2.043, 3.976, -16.152], [-2.451, 8.294, -16.154], [-8.333, 14.198, -16.125], [-7.93, 9.859, -16.126], [0.697, 3.225, -15.69], [-5.192, 9.073, -15.656], [-3.22, 11.042, -15.658], [2.672, 5.164, -15.625], [-0.505, 6.38, -15.103], [-9.865, 11.765, -15.074], [-3.956, 5.871, -15.078], [-6.389, 12.268, -15.067], [0.467, 1.663, -13.584], [-4.876, 10.685, -13.542], [-2.826, 8.645, -13.475], [-8.649, 14.522, -13.42], [-1.74, 3.712, -13.402], [-7.636, 9.522, -13.399], [-5.53, 7.46, -13.322], [1.001, 4.785, -13.309], [-2.228, 6.195, -13.133], [-0.369, 8.081, -13.102], [-6.175, 13.994, -13.081], [-8.148, 12.03, -13.082], [-0.965, 0.991, -11.682], [-7.366, 7.448, -11.529], [-4.041, 7.673, -11.21], [-0.347, 4.058, -11.075], [-3.175, 3.892, -10.968], [-7.91, 11.81, -10.739], [-7.894, 14.017, -9.907], [-7.853, 9.594, -9.886], [-3.888, 9.724, -9.802], [-0.015, 2.056, -9.695], [-3.896, 5.838, -9.684], [0.012, 5.954, -9.644], [-5.952, 13.741, -8.391], [-5.908, 9.832, -8.362], [-9.749, 13.708, -8.33], [-1.961, 9.79, -8.296], [-1.95, 1.956, -8.234], [-1.953, 5.967, -8.232], [-5.906, 11.79, -7.002], [-9.814, 11.754, -6.984], [-1.97, 7.892, -6.902], [-5.892, 7.862, -6.993], [1.964, 3.891, -6.953], [-1.965, 3.954, -6.937], [-7.861, 7.862, -5.61], [-7.861, 11.792, -5.61], [-3.93, 3.931, -5.61], [-3.93, 7.862, -5.61], [0.0, 0.0, -5.61], [0.0, 3.931, -5.61], [-7.861, 9.827, -4.171], [-7.861, 13.758, -4.171], [-3.93, 5.896, -4.171], [-3.93, 9.827, -4.171], [0.0, 1.965, -4.171], [0.0, 5.896, -4.171], [-5.896, 13.758, -2.731], [-9.826, 13.758, -2.731], [-1.965, 9.827, -2.731], [-5.896, 9.827, -2.731], [1.965, 5.896, -2.731], [-1.965, 5.896, -2.731], [-5.896, 11.792, -1.39], [-9.826, 11.792, -1.39], [-1.965, 7.862, -1.39], [-5.896, 7.862, -1.39], [1.965, 3.931, -1.39], [-1.965, 3.931, -1.39], [-7.861, 7.862, -0.048], [-7.861, 11.792, -0.048], [-3.93, 3.931, -0.048], [-3.93, 7.862, -0.048], [0.0, 0.0, -0.048], [0.0, 3.931, -0.048], [-7.861, 9.827, 1.39], [-7.861, 13.758, 1.39], [-3.93, 5.896, 1.39], [-3.93, 9.827, 1.39], [0.0, 1.965, 1.39], [0.0, 5.896, 1.39], [-5.896, 13.758, 2.83], [-9.826, 13.758, 2.83], [-1.965, 9.827, 2.83], [-5.896, 9.827, 2.83], [1.965, 5.896, 2.83], [-1.965, 5.896, 2.83], [-5.896, 11.792, 4.172], [-9.826, 11.792, 4.172], [-1.965, 7.862, 4.172], [-5.896, 7.862, 4.172], [1.965, 3.931, 4.172], [-1.965, 3.931, 4.172], [-7.861, 7.862, 5.513], [-7.861, 11.792, 5.513], [-3.93, 3.931, 5.513], [-3.93, 7.862, 5.513], [0.0, 0.0, 5.513], [0.0, 3.931, 5.513], [-7.758, 9.834, 6.925], [-7.882, 13.765, 6.922], [-3.956, 5.886, 7.004], [-3.863, 9.826, 6.994], [-0.071, 1.967, 6.976], [-0.051, 5.881, 6.945], [-9.769, 9.879, 8.206], [1.937, 2.113, 8.331], [-5.81, 9.791, 8.423], [-1.977, 5.867, 8.42], [1.846, 5.842, 8.424], [-1.945, 9.811, 8.529], [-9.855, 11.865, 9.565], [-5.812, 11.911, 9.636], [-2.043, 3.884, 9.724], [1.944, 3.907, 9.859], [-5.864, 7.879, 9.907], [-2.031, 7.759, 9.908], [-7.851, 12.404, 10.822], [-3.993, 10.92, 10.94], [-0.092, 3.159, 10.95], [-3.943, 4.19, 11.167], [-0.013, 0.274, 11.257], [-3.997, 7.328, 11.315], [-9.511, 10.093, 11.43], [-7.186, 10.145, 12.855], [0.833, 6.276, 12.901], [-1.134, 4.44, 12.977], [-5.255, 12.05, 13.105], [-4.416, 5.655, 13.272], [-6.561, 7.603, 13.331], [-1.731, 6.942, 13.372], [-3.856, 8.859, 13.423], [-0.593, 1.886, 13.474], [-7.818, 12.723, 13.49], [-10.554, 11.529, 13.505], [2.114, 2.989, 13.591], [-8.88, 9.969, 15.08], [-2.88, 4.077, 15.093], [-5.485, 10.369, 15.089], [0.544, 4.593, 15.144], [-2.176, 9.207, 15.557], [-4.132, 7.213, 15.65], [-10.087, 13.126, 15.773], [-8.129, 15.104, 15.84], [-6.953, 7.988, 16.076], [-1.366, 6.496, 16.088], [-1.007, 2.179, 16.168], [-7.34, 12.33, 16.164], [-4.022, 5.091, 17.546], [-9.872, 10.97, 17.617], [1.512, 3.488, 17.625], [-4.318, 9.372, 17.529], [0.757, 6.276, 17.984], [-5.163, 12.126, 17.959], [-1.244, 4.347, 17.975], [-7.11, 10.141, 17.957], [0.06, 1.036, 18.675], [-5.843, 6.944, 18.604], [-2.502, 7.538, 18.608], [-8.419, 13.43, 18.682], [-1.531, 2.659, 20.272], [-7.43, 8.518, 20.265], [-0.915, 5.966, 20.27], [-6.8, 11.816, 20.269], [1.227, 3.828, 20.297], [-4.659, 9.683, 20.25], [-3.685, 4.798, 20.256], [-9.562, 10.652, 20.298], [-5.835, 6.932, 21.901], [0.076, 1.051, 21.899], [-2.512, 7.553, 21.893], [-8.395, 13.431, 21.908], [-1.222, 4.294, 22.555], [-7.12, 10.176, 22.57], [0.732, 6.272, 22.561], [-5.153, 12.144, 22.568], [-4.345, 9.372, 22.964], [1.577, 3.505, 22.971], [-3.992, 5.11, 22.963], [-9.895, 10.993, 22.985]]}, "structure_relaxed_in_r2scan": {"lattice_angstrom": [[3.93, 3.931, 0.0], [-11.791, 11.792, 0.0], [1.054, -1.831, 40.572]], "species": ["Ga", "Ga", "Ga", "Ga", "Hf", "Hf", "Hf", "Hf", "Hf", "Hf", "Hf", "Hf", "P", "P", "Hf", "Hf", "Hf", "Hf", "Ga", "Ga", "P", "P", "P", "P", "Ga", "Ga", "Ga", "Ga", "Ga", "Ga", "As", "As", "As", "As", "As", "As", "Ga", "Ga", "Ga", "Ga", "Ga", "Ga", "P", "P", "P", "P", "P", "P", "Ga", "Ga", "Ga", "Ga", "Ga", "Ga", "As", "As", "As", "As", "As", "As", "Ga", "Ga", "Ga", "Ga", "Ga", "Ga", "P", "P", "P", "P", "P", "P", "Ga", "Ga", "Ga", "Ga", "Ga", "Ga", "As", "As", "As", "As", "As", "As", "Ga", "Ga", "Ga", "Ga", "Ga", "Ga", "P", "P", "P", "P", "P", "P", "Ga", "Ga", "Ga", "Ga", "Ga", "Ga", "As", "As", "As", "As", "As", "As", "Ga", "Ga", "Ga", "Ga", "Ga", "Ga", "P", "P", "P", "P", "P", "P", "Ga", "Ga", "Ga", "Ga", "Ga", "Ga", "Hf", "As", "As", "As", "As", "Ga", "Hf", "Hf", "As", "Hf", "Hf", "Ga", "As", "Hf", "Hf", "Hf", "Hf", "Hf", "Hf", "Hf", "Hf", "Ga", "Ga", "Ga", "Ga", "Ga", "Ga", "Ga", "Ga", "Hf", "Hf", "Hf", "Hf", "Hf", "Hf", "Hf", "Hf", "Ga", "Ga", "Ga", "Ga", "Hf", "Hf", "Hf", "Hf", "Hf", "Hf", "Hf", "Hf", "Hf", "Hf", "Hf", "Hf", "Ga", "Ga", "Ga", "Ga"], "cartesian_positions_angstrom": [[-2.042, 3.898, -16.18], [-2.404, 8.198, -16.203], [-8.316, 14.106, -16.155], [-7.926, 9.79, -16.171], [0.698, 3.19, -15.778], [-5.15, 8.979, -15.794], [-3.168, 10.966, -15.738], [2.715, 5.057, -15.759], [-0.452, 6.283, -15.188], [-9.871, 11.696, -15.105], [-3.922, 5.833, -15.123], [-6.371, 12.189, -15.125], [0.402, 1.633, -13.684], [-4.809, 10.628, -13.68], [-2.833, 8.618, -13.536], [-8.648, 14.382, -13.44], [-1.694, 3.614, -13.428], [-7.614, 9.413, -13.459], [-5.504, 7.421, -13.409], [1.067, 4.695, -13.352], [-2.125, 6.176, -13.17], [-0.398, 7.906, -13.135], [-6.149, 13.918, -13.076], [-8.13, 11.907, -13.108], [-0.844, 0.875, -11.733], [-7.46, 7.553, -11.443], [-3.976, 7.728, -11.232], [-0.344, 4.044, -11.09], [-3.16, 3.908, -10.984], [-7.907, 11.796, -10.748], [-7.889, 14.002, -9.881], [-7.861, 9.62, -9.779], [-3.919, 9.75, -9.766], [-0.01, 2.029, -9.727], [-3.9, 5.86, -9.716], [0.008, 5.953, -9.656], [-5.964, 13.748, -8.336], [-5.908, 9.844, -8.3], [-9.769, 13.718, -8.33], [-1.965, 9.799, -8.303], [-1.942, 1.946, -8.251], [-1.963, 5.96, -8.243], [-5.906, 11.799, -6.96], [-9.819, 11.773, -6.965], [-1.97, 7.89, -6.909], [-5.886, 7.857, -6.972], [1.964, 3.895, -6.946], [-1.965, 3.945, -6.94], [-7.861, 7.862, -5.61], [-7.861, 11.792, -5.61], [-3.93, 3.931, -5.61], [-3.93, 7.862, -5.61], [0.0, 0.0, -5.61], [0.0, 3.931, -5.61], [-7.861, 9.827, -4.171], [-7.861, 13.758, -4.171], [-3.93, 5.896, -4.171], [-3.93, 9.827, -4.171], [0.0, 1.965, -4.171], [0.0, 5.896, -4.171], [-5.896, 13.758, -2.731], [-9.826, 13.758, -2.731], [-1.965, 9.827, -2.731], [-5.896, 9.827, -2.731], [1.965, 5.896, -2.731], [-1.965, 5.896, -2.731], [-5.896, 11.792, -1.39], [-9.826, 11.792, -1.39], [-1.965, 7.862, -1.39], [-5.896, 7.862, -1.39], [1.965, 3.931, -1.39], [-1.965, 3.931, -1.39], [-7.861, 7.862, -0.048], [-7.861, 11.792, -0.048], [-3.93, 3.931, -0.048], [-3.93, 7.862, -0.048], [0.0, 0.0, -0.048], [0.0, 3.931, -0.048], [-7.861, 9.827, 1.39], [-7.861, 13.758, 1.39], [-3.93, 5.896, 1.39], [-3.93, 9.827, 1.39], [0.0, 1.965, 1.39], [0.0, 5.896, 1.39], [-5.896, 13.758, 2.83], [-9.826, 13.758, 2.83], [-1.965, 9.827, 2.83], [-5.896, 9.827, 2.83], [1.965, 5.896, 2.83], [-1.965, 5.896, 2.83], [-5.896, 11.792, 4.172], [-9.826, 11.792, 4.172], [-1.965, 7.862, 4.172], [-5.896, 7.862, 4.172], [1.965, 3.931, 4.172], [-1.965, 3.931, 4.172], [-7.861, 7.862, 5.513], [-7.861, 11.792, 5.513], [-3.93, 3.931, 5.513], [-3.93, 7.862, 5.513], [0.0, 0.0, 5.513], [0.0, 3.931, 5.513], [-7.786, 9.836, 6.927], [-7.871, 13.764, 6.914], [-3.949, 5.89, 6.981], [-3.895, 9.836, 6.976], [-0.064, 1.974, 6.977], [-0.048, 5.884, 6.941], [-9.787, 9.861, 8.246], [1.961, 2.098, 8.33], [-5.848, 9.816, 8.424], [-1.982, 5.865, 8.421], [1.846, 5.856, 8.436], [-1.958, 9.832, 8.486], [-9.881, 11.853, 9.569], [-5.86, 11.9, 9.671], [-2.062, 3.898, 9.751], [1.947, 3.905, 9.842], [-5.85, 7.898, 9.876], [-2.031, 7.797, 9.832], [-7.886, 12.455, 10.88], [-3.959, 10.901, 10.89], [-0.081, 3.126, 10.919], [-4.001, 4.143, 11.194], [0.054, 0.306, 11.166], [-3.955, 7.381, 11.299], [-9.36, 10.142, 11.54], [-7.081, 10.102, 12.909], [0.892, 6.177, 12.945], [-1.031, 4.398, 12.99], [-5.162, 11.979, 13.133], [-4.342, 5.629, 13.307], [-6.473, 7.533, 13.37], [-1.689, 6.939, 13.36], [-3.776, 8.782, 13.524], [-0.476, 1.788, 13.485], [-7.736, 12.696, 13.544], [-10.436, 11.465, 13.596], [2.178, 2.913, 13.695], [-8.774, 9.879, 15.166], [-2.837, 4.018, 15.181], [-5.404, 10.309, 15.162], [0.594, 4.498, 15.233], [-2.06, 9.114, 15.654], [-4.08, 7.158, 15.746], [-10.014, 13.048, 15.916], [-8.03, 15.037, 15.931], [-6.877, 7.907, 16.119], [-1.324, 6.406, 16.114], [-0.939, 2.089, 16.207], [-7.255, 12.262, 16.218], [-3.924, 5.032, 17.606], [-9.754, 10.868, 17.672], [1.565, 3.458, 17.675], [-4.224, 9.334, 17.578], [0.798, 6.227, 17.974], [-5.081, 12.073, 18.017], [-1.168, 4.275, 18.003], [-7.002, 10.054, 17.998], [0.164, 0.95, 18.702], [-5.765, 6.893, 18.634], [-2.419, 7.476, 18.639], [-8.341, 13.373, 18.696], [-1.466, 2.572, 20.266], [-7.35, 8.451, 20.303], [-0.853, 5.907, 20.288], [-6.741, 11.757, 20.284], [1.256, 3.796, 20.32], [-4.614, 9.667, 20.275], [-3.588, 4.702, 20.28], [-9.445, 10.545, 20.331], [-5.754, 6.871, 21.926], [0.128, 1.004, 21.917], [-2.437, 7.501, 21.911], [-8.314, 13.377, 21.923], [-1.124, 4.206, 22.542], [-7.041, 10.116, 22.577], [0.802, 6.219, 22.565], [-5.114, 12.11, 22.582], [-4.294, 9.347, 22.967], [1.639, 3.468, 22.947], [-3.898, 5.014, 22.956], [-9.792, 10.941, 22.994]]}}], "notes_on_the_results": {"notes": ["in 1 of its 2 cells the two crystals have mixed, so the interface isn't abrupt: the barrier there is that of the mixed layer found, and not of the contact's own crystal and face, and the interface energy includes the heat of that reaction, as far as this thin cell and short search let it go", "the search could add or remove atoms at the chemical potentials given, as if from a reservoir, and the interface energy includes what that gained; had the two crystals been their only source, with pure elements left over or the alloy's proportions shifted, the same cells would give 0.35 J/m², or less if those elements reacted in turn", "along (001) this ordered alloy is a stack of pure planes, and the search tried only three of each face's four endings, so which parent compound's layer meets the contact, and a surplus of up to a plane, may come from that limit or from only a slight preference"]}, "run_times": ["structure search with the learned potential PET-MAD, 2 runs (181 to 183 atoms): 690 to 941 s each on 16 vCPUs (AMD EPYC).", "r²SCAN relaxation in our DFT code, 2 runs (181 to 183 atoms): 731 to 832 s each on 16 vCPUs (AMD EPYC, Intel Xeon).", "r²SCAN single point in our DFT code (181 atoms): 366 s on 60 vCPUs (AMD EPYC).", "r²SCAN single point in our DFT code (183 atoms): 282 s on 60 vCPUs (AMD EPYC)."]}